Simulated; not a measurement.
{"formula": "MgRh3Ga2", "space_group": "P6/mmm", "property": "electric field gradients and quadrupole couplings", "method": {"name": "r²SCAN", "program": "dft", "known_error": "In our tests on 74 crystals, 83 quadrupole couplings of various elements lay typically 10% from the measured ones, and within 25% four times in five, though small ones can be far off."}, "notes": ["The gradients are for atoms at rest. Vzz is the tensor's principal value of largest size. A coupling is the size of eQVzz/h, for the isotope's tabulated quadrupole moment Q (Stone, IAEA, INDC(NDS)-0833, 2021)."], "caution": "Some of these results are doubtful; see the notes after them.", "structure": {"cell": {"a": 5.497, "c": 3.777}, "sites": [["Mg", "1a", 0, 0, 0], ["Rh", "3g", 0.5, 0, 0.5], ["Ga", "2c", "1/3", "2/3", 0]], "relaxed_in": "r²SCAN", "starting_structure": "a guess, made by putting other elements into a known structure and scaling its cell"}, "values": {"sites": {"Mg": {"Vzz_1e21_V_per_m2": 0.19, "asymmetry": 0.0, "isotope": "25Mg", "quadrupole_coupling_size_MHz": 0.935, "highest_NQR_line_MHz": 0.281}, "Rh": {"Vzz_1e21_V_per_m2": -7.55, "asymmetry": 0.74}, "Ga": {"Vzz_1e21_V_per_m2": -10.2, "asymmetry": 0.0, "Vzz_axis": "along c", "isotope": "69Ga", "quadrupole_coupling_size_MHz": 42.0, "highest_NQR_line_MHz": 21.0}}}, "ground_state": {"method": "r²SCAN", "program": "dft", "energy_above_hull_meV_per_atom": 387, "magnetic_order": "none"}, "notes_on_the_results": {"notes": ["By Löwdin's projections, Ga's p orbital along the axis of Vzz holds 0.83 electrons, and the two across it 0.75 each on average. These counts move charge from anions to cations, so they compare only between sites with like neighbours, and to about 0.03 electron. In our tests an imbalance of under 0.2 electron followed the gradient poorly.", "At Mg and Rh, a coarser mesh of k-points may change the gradient by up to a quarter, or by 0.04 × 10²¹ V/m² where it is small.", "The remaining notes are on the crystal's structure and ground state.", "The crystal lies 387 meV per atom above another structure of this formula, one built by analogy with a form of TmRh₃Ga₂, in space group P-3m1."]}, "run_times": {"this_property": ["r²SCAN single point with electric field gradients, 2 runs (6 atoms): 12 s (2,448 k-points) and 19 s (4,950 k-points) on 4 vCPUs (AMD EPYC).", "r²SCAN single point (6 atoms, 1,053 k-points): 33 s on 4 vCPUs (Intel Xeon).", "Together these used 4.3 vCPU-minutes."]}}